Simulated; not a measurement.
{"guest": "Al", "face": "ε-TaN(10-11)", "about": "Al in place of Ta, from the face inwards. That bears on whether it gathers at the face of a growing film of TaN, or is buried in it. The face was cut from the crystal with a = 5.21, c = 2.91 Å, with N outermost.", "method": "Plane-wave PAW DFT in VASP 6.6.1, with its usual datasets at 450 eV. rev-vdW-DF2 made the structures, from the proposals of the learned potential PET-MAD. RPBE, BEEF-vdW and r²SCAN+rVV10 are single points on those, with all lengths scaled to each one's own lattice. The face is an ideal one, in a small cell with no other defect, and energies are electronic unless they say otherwise. The slab is Ta45N45, 11.6 Å thick with its lowest 33 atoms held, in a cell of 0.84 nm² by 25.2 Å. Its k-mesh is 2×2 shifted for structures and 4×4 shifted for energies, which are extrapolated from a Gaussian smearing of 0.2 eV, and have a dipole correction. The slab's runs have no spin, and each state was tested for a magnet from one start in rev-vdW-DF2. Against rev-vdW-DF2's, lengths are +0.8% in RPBE, +0.4% in BEEF-vdW, -0.2% in r²SCAN+rVV10. The guest is counted from solid Al, and the atom that it replaces from solid Ta, which needn't be in equilibrium with this compound.", "search": "One Ta atom was replaced in each of 4 of its planes, which belong to 2 unlike sublattices. Energies are compared within each. At each site, PET-MAD relaxed 32 starts up to 1.5 Å off the site, and DFT the lowest one or two that stayed within 2.4 Å of it and left the other atoms on theirs. Any structure in which whole planes of the film had slid was set aside, even if lower, since these values are for the unfaulted film. The guest may be lower between the atoms, on top of the face, or where a neighbour has filled the site, none of which is sought here, and nor is any barrier.", "known_errors": ["Our check against measurements, mostly quoted ones, had only lone atoms in pure metals, with no halogen and only two on a lattice site. It added the interstitials' zero-point energies. For the deepest H's energy against the enthalpy of solution in the bulk, in 14 cases (H), rev-vdW-DF2 was off by a mean 0.11 eV (24% of their mean size), and by 21% in the changes between them, which met our mark. The first figure is 42% in RPBE, 52% in BEEF-vdW and 23% in r²SCAN+rVV10. For the face's state against the deepest, beside the enthalpy of segregation, in 15 cases (C, S, Si and H), rev-vdW-DF2 was off by a mean 0.29 eV (23% of their mean size), and by 56% in the changes between them, which missed our mark. The first figure is 25% in RPBE, 25% in BEEF-vdW and 30% in r²SCAN+rVV10. Those on a lattice site were off by 0.70 eV (50%) and 0.75 eV (79%), against measurements that we had marked beforehand as weak.", "In random samples, the differences between a case's states and tops moved by a mean 0.01 eV (1% of their mean size) and at most 0.10 eV, in 174 cases, with two more k-points each way in rev-vdW-DF2. Lone atoms' formation energies then moved by a mean 0.01 eV (1% of their mean size) and at most 0.14 eV, in 171 cases. The Bader charges' grid wasn't tested.", "Our DFT code, a second code with its own datasets, differed on the energies between states and tops by a mean 0.02 eV (1% of their mean size) and at most 0.14 eV, in 122 cases, and in r²SCAN+rVV10 by a mean 0.02 eV (1% of their mean size) and at most 0.15 eV, in 122 cases. It didn't repeat the formation energies.", "On lattice sites, a larger slab moved those differences in rev-vdW-DF2 by a mean 0.11 eV (13% of their mean size) and at most 0.53 eV, in 18 cases, and the formation energies by a mean 0.09 eV (5% of their mean size) and at most 0.59 eV, in 20 cases.", "Between the atoms, a larger slab moved those differences in rev-vdW-DF2 by a mean 0.08 eV (4% of their mean size) and at most 0.37 eV, in 9 cases, and the formation energies by a mean 0.05 eV (4% of their mean size) and at most 0.20 eV, in 9 cases.", "With three times the starts, on the same potential, 1 of 119 states and 1 of 15 tops were new or over 0.05 eV lower."], "sites": [{"site_under_the_outermost_atoms_Å": 0.6, "sublattice": "A", "the_guest_lies": "in the site", "formation_energy_eV": {"rev-vdW-DF2": 0.28, "RPBE": 0.37, "BEEF-vdW": 0.24, "r²SCAN+rVV10": 0.34, "range": "0.13 eV, 42% of their mean size", "signs": "agree"}, "energy_over_that_at_3.7_Å_eV": {"rev-vdW-DF2": -1.56, "RPBE": -1.4, "BEEF-vdW": -1.5, "r²SCAN+rVV10": -1.61, "range": "0.21 eV, 14% of their mean size", "signs": "agree"}, "in_rev-vdW-DF2": {"move_off_the_site_Å": 0.19, "height_over_the_clean_face's_outermost_atoms_Å": -0.73, "nearest_neighbours_Å": {"N": [1.9, 1.94, 2.01, 2.04], "Ta": [2.69, 2.9]}, "bader_charge_e": 2.22, "largest_move_of_a_film_atom_Å": 0.18, "it_and_its_neighbours_Å": "Al 0.00 0.00 -0.73; N 0.18 1.76 -0.03; N -0.66 0.73 -2.40; N 1.04 -1.42 -1.70; N -1.58 -1.28 -0.84; Ta -0.84 -1.35 -2.90; Ta -1.33 2.53 -1.24"}}, {"site_under_the_outermost_atoms_Å": 0.9, "sublattice": "B", "the_guest_lies": "in the site", "formation_energy_eV": {"rev-vdW-DF2": 0.81, "RPBE": 0.85, "BEEF-vdW": 0.75, "r²SCAN+rVV10": 0.9, "range": "0.15 eV, 18% of their mean size", "signs": "agree"}, "energy_over_that_at_3.3_Å_eV": {"rev-vdW-DF2": -0.82, "RPBE": -0.76, "BEEF-vdW": -0.83, "r²SCAN+rVV10": -0.88, "range": "0.12 eV, 15% of their mean size", "signs": "agree"}, "in_rev-vdW-DF2": {"move_off_the_site_Å": 0.16, "height_over_the_clean_face's_outermost_atoms_Å": -1.0, "nearest_neighbours_Å": {"N": [1.91, 1.93, 2.0], "Ta": [2.77]}, "bader_charge_e": 2.14, "largest_move_of_a_film_atom_Å": 0.16, "it_and_its_neighbours_Å": "Al 0.00 0.00 -1.00; N -1.57 -0.50 -0.03; N 1.74 -0.82 -0.78; N 0.10 1.88 -1.68; Ta -0.83 -1.15 -3.38"}}, {"site_under_the_outermost_atoms_Å": 3.3, "sublattice": "B", "the_guest_lies": "in the site", "formation_energy_eV": {"rev-vdW-DF2": 1.63, "RPBE": 1.61, "BEEF-vdW": 1.58, "r²SCAN+rVV10": 1.78, "range": "0.20 eV, 12% of their mean size", "signs": "agree"}, "in_rev-vdW-DF2": {"move_off_the_site_Å": 0.18, "height_over_the_clean_face's_outermost_atoms_Å": -3.19, "nearest_neighbours_Å": {"N": [1.93, 1.93, 1.95], "Ta": [2.77]}, "bader_charge_e": 2.16, "largest_move_of_a_film_atom_Å": 0.15, "it_and_its_neighbours_Å": "Al 0.00 0.00 -3.19; N -0.09 1.62 -4.22; N 1.50 -1.20 -3.31; N -1.65 -0.72 -2.44; Ta 0.79 1.19 -0.81"}}, {"site_under_the_outermost_atoms_Å": 3.7, "sublattice": "A", "the_guest_lies": "in the site", "formation_energy_eV": {"rev-vdW-DF2": 1.84, "RPBE": 1.77, "BEEF-vdW": 1.75, "r²SCAN+rVV10": 1.94, "range": "0.19 eV, 10% of their mean size", "signs": "agree"}, "in_rev-vdW-DF2": {"move_off_the_site_Å": 0.01, "height_over_the_clean_face's_outermost_atoms_Å": -3.7, "nearest_neighbours_Å": {"N": [2.08, 2.1, 2.1, 2.14, 2.14, 2.15]}, "bader_charge_e": 2.37, "largest_move_of_a_film_atom_Å": 0.07, "it_and_its_neighbours_Å": "Al 0.00 0.00 -3.70; N -0.96 0.32 -1.88; N 0.70 1.94 -3.33; N 1.60 -0.44 -2.41; N -1.85 -0.92 -4.28; N 0.72 -1.71 -4.77; N -0.18 0.68 -5.73"}}], "run_times": ["rev-vdW-DF2 single points on a crystal at several volumes in VASP, 3 runs (1 to 6 atoms): 364 to 472 s each on 16 vCPUs (AMD EPYC).", "RPBE single points on a crystal at several volumes in VASP, 3 runs (1 to 6 atoms): 19 to 100 s each on 16 vCPUs (AMD EPYC).", "BEEF-vdW single points on a crystal at several volumes in VASP, 3 runs (1 to 6 atoms): 347 to 478 s each on 16 vCPUs (AMD EPYC).", "r²SCAN+rVV10 single points on a crystal at several volumes in VASP, 3 runs (1 to 6 atoms): 97 to 345 s each on 16 vCPUs (AMD EPYC, Intel Xeon).", "a search with the learned potential PET-MAD, 5 runs (90 atoms): 58 to 99 s each on 16 vCPUs (AMD EPYC, Intel Xeon).", "rev-vdW-DF2 relaxation of a slab in VASP, with the learned potential PET-MAD choosing the steps, 6 runs (90 atoms): 613 to 1,512 s each on 16 vCPUs (AMD EPYC, Intel Xeon).", "rev-vdW-DF2 single point on a slab in VASP, with Bader's charges by critic2, 5 runs (90 atoms): 925 to 1,304 s each on 16 vCPUs (AMD EPYC, Intel Xeon).", "RPBE, BEEF-vdW and r²SCAN+rVV10 single points on a slab in VASP, 5 runs (90 atoms): 3,652 to 13,160 s each on 16 vCPUs (AMD EPYC, Intel Xeon).", "rev-vdW-DF2 test for spin in VASP, 5 runs (90 atoms): 1,135 to 1,582 s each on 16 vCPUs (AMD EPYC, Intel Xeon)."]}